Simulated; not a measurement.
{"formula": "La2C3", "space_group": "I-43d", "property": "surface energy and work function", "of": {"face": "(2 1 1)", "terminations": ["La, with C at 0.18 Å and C at 0.72 Å beneath it as cut", "La, with La at 0.68 Å and C at 0.89 Å beneath it as cut"]}, "method": {"name": "r²SCAN on a slab", "program": "dft", "known_error": "In our r²SCAN tests, work functions were 0.2 eV too low on average and up to 0.7 (37 faces of 16 crystals), and five elements' mean surface energies within 21% of measurement; compounds' are untested."}, "notes": ["The surface stress is rough: in our test on one face of a metal, it went from 0.8 to 1.9 N/m with the mesh and the thickness.", "The cut breaks 29.3 La–C (2.71 to 3.01 Å) and 12.6 La–La (3.62 to 3.83 Å) bonds per nm², for the two new faces together.", "The slab's two sides differ, so its energy and stress are their means, and any pair of numbers is in the order of the terminations.", "The slab is bare and stoichiometric. A learned potential (PET-OMat) chose its cut and starting positions, from which r²SCAN relaxed it, with its middle held. A reconstruction may have been missed, and no other thickness was tried."], "values": {"mean_surface_energy_J_per_m2": 0.89, "work_function_eV": [2.2, 2.63], "mean_tensile_surface_stress_averaged_over_directions_N_per_m": 0.7, "outer_atoms_move_out_from_slab_middle_A": [{"La": -0.08}, {"La": -0.15}]}, "structure": {"cell": {"a": 8.835}, "sites": [["La", "16c", 0.0521, 0.0521, 0.0521], ["C", "24d", 0.3004, 0, 0.25]], "relaxed_in": "r²SCAN", "starting_structure": "a measured one from the Crystallography Open Database", "slab": {"atoms": 60, "thickness_A": 10.8, "surface_cell": {"a": 7.65, "b": 12.49, "gamma": 90.0}}}, "ground_state": {"method": "r²SCAN", "program": "dft", "energy_above_hull_meV_per_atom": 14, "magnetic_order": "none"}, "notes_on_the_results": {"notes": ["Another cut of this face gives 0.9 J/m², as the mean of its two sides."]}, "run_times": {"this_property": ["The learned potential PET-OMat, first guess at the structure, which DFT may not use (20 atoms): 8 s on 4 vCPUs (AMD EPYC).", "The learned potential PET-OMat, screening and relaxations of candidate slabs, 4 runs: from 2.9 min (at most 112 atoms, 1 face) to 8.1 min (at most 112 atoms, 7 faces) on 16 vCPUs (AMD EPYC), summing to 20 min.", "r²SCAN relaxation in a fixed cell, 6 runs (cell with vacuum): from 2.3 min (40 atoms, 25 k-points, 9 steps) to 6.3 min (60 atoms, 15 k-points, 15 steps) on 16 vCPUs (AMD EPYC), summing to 28 min.", "r²SCAN single point, 10 runs: from 70 s (20 atoms, 704 k-points) to 4.5 min (80 atoms, 32 k-points, cell with vacuum) on 16 vCPUs (AMD EPYC), summing to 26 min.", "Together these used 20 vCPU-hours.", "These runs were for 6 cuts of its faces together."]}}